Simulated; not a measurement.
{"material": "amorphous Ti₈₄Te₁₆ oxide", "family": "optical oxide films and glasses", "design": {"base": "Ti", "second": "Te", "second_percent": 16, "third": null, "third_percent": 0, "fourth": null, "fourth_percent": 0}, "nominal_atomic_percent": {"O": 66.67, "Te": 5.33, "Ti": 28.0}, "method": "One cell of this glass, which learned potentials quenched from the melt and DFT then relaxed. One cell's values scatter about the glass's. Springs kept the hot anions from pairing. So fast a quench leaves more disorder than a real glass has, and the composition may really crystallise or unmix. VASP then calculated the cells in r²SCAN+rVV10 at one k-point, without spin. A learned potential proposes how the ions follow a strain or a field, and directions in which it slides are pinned. That can leave one cell's modulus a fifth too high. The moduli are Voigt's averages, an upper bound. Neighbours are counted within 1.32 times the cation's usual distance to its three nearest anions, and their means are over the cations. The mean bond length averages each kind of bond's median. The formation energy is from the elements' crystals and molecules, with no correction. The electrons' responses are plain r²SCAN's. The spectrum is of independent electrons on a finer mesh, with the empty bands raised by HSE06's shift. Tauc's line is fitted where α is 30,000 to 200,000 per cm, and no gap is given where it ends well below the cells' lowest transitions. The index is at 633 nm, from ε∞ in a finite field, with that spectrum's dispersion.", "check_against_measurements": {"summary": "Against measurements on dense films and bulk glasses of oxides and oxynitrides, this method's mean error, and its root-mean-square error in a change, were: density 1% low and 5% (45 cases); Young's modulus 18% low and 21% (29 cases); index 1% high and 3% (34 cases); dielectric constant κ 3% low and 37% (76 cases); Tauc gap 13% low and 23% (31 cases, and 1 with no value). Over amorphous materials of all sorts, they were 1% high and 2% for 50 bond lengths, and 1% high and 13% for 53 coordination numbers. No formation energy or thermal conductivity was compared.", "properties": {"density": {"bar": "met", "least_change_taken_as_resolved": "12%"}, "Young's modulus": {"bar": "missed, with an error in a change of 21% (23% among films), against a bar of 11% and 64% for predicting no change", "least_change_taken_as_resolved": "26%"}, "refractive index": {"bar": "missed, with an error in a change of 4.1% among films, against a bar of 3.5% and 19% for predicting no change", "least_change_taken_as_resolved": "7%"}, "dielectric constant κ": {"bar": "missed, with an error in a change of 37% (45% among films), against a bar of 15% and 90% for predicting no change", "least_change_taken_as_resolved": "57%"}, "Tauc gap": {"bar": "missed, with an error in a change of 23%, against a bar of 9% and 39% for predicting no change", "least_change_taken_as_resolved": "26%"}, "mean bond length": {"bar": "missed, with an error in a change of 2.7% among films, against a bar of 2% and 22% for predicting no change", "least_change_taken_as_resolved": "4%"}, "mean coordination number": {"bar": "missed, with an error in a change of 13% (15% among films), against a bar of 10% and 69% for predicting no change", "least_change_taken_as_resolved": "17%"}}}, "atoms_in_the_cell": {"O": 68, "Te": 6, "Ti": 28}, "density_g_per_cm3": 4.308, "youngs_modulus_gpa": 104.511, "mean_coordination": 5.324, "mean_bond_length_angstrom": 1.936, "formation_energy_ev_per_atom": -2.899, "bulk_modulus_gpa": 78.865, "shear_modulus_gpa": 40.852, "failures": [], "structure_from_the_learned_potential": {"cubic_cell_side_angstrom": 10.717, "positions_angstrom": {"O": [[7.891, 6.072, 4.919], [9.44, 8.442, 0.246], [3.118, 6.37, 3.767], [2.026, 2.096, 10.706], [5.624, 6.73, 3.223], [5.817, 5.823, 8.612], [8.83, 10.115, 5.818], [0.45, 5.062, 8.194], [1.874, 6.038, 5.766], [8.557, 2.674, 4.932], [1.916, 10.449, 9.507], [4.693, 9.946, 0.058], [5.062, 3.693, 10.447], [9.868, 7.356, 7.092], [8.26, 3.458, 9.774], [1.433, 8.37, 6.219], [2.514, 4.54, 10.071], [8.148, 9.366, 8.153], [6.83, 0.755, 5.019], [9.177, 2.244, 1.159], [7.339, 5.234, 0.423], [1.775, 7.27, 0.776], [10.612, 10.019, 7.777], [0.122, 3.749, 0.244], [8.076, 1.485, 7.681], [6.355, 7.78, 0.456], [0.359, 0.521, 1.514], [5.758, 5.255, 5.872], [8.546, 7.048, 2.313], [7.02, 7.55, 6.809], [4.228, 1.194, 8.981], [3.656, 4.294, 7.169], [4.485, 7.282, 5.944], [10.683, 8.969, 2.201], [9.8, 5.913, 0.416], [8.948, 4.336, 2.595], [6.218, 3.222, 8.086], [6.834, 1.07, 9.851], [3.562, 9.16, 7.96], [10.612, 1.523, 6.323], [0.068, 2.333, 3.405], [2.39, 8.649, 3.49], [8.76, 0.345, 3.057], [8.458, 7.093, 9.208], [6.907, 2.454, 2.962], [2.82, 10.475, 1.524], [2.369, 0.813, 3.675], [4.238, 1.835, 1.098], [0.435, 10.346, 4.491], [3.861, 9.596, 5.291], [2.282, 0.67, 6.683], [0.438, 6.174, 2.87], [4.459, 2.307, 3.881], [2.004, 3.002, 5.346], [6.828, 8.823, 4.635], [9.904, 7.814, 4.524], [5.888, 10.367, 7.351], [9.304, 10.653, 10.188], [2.112, 3.343, 2.103], [7.423, 10.015, 1.436], [4.082, 5.117, 1.629], [0.772, 7.93, 8.95], [2.814, 6.71, 8.17], [4.7, 1.673, 6.483], [5.327, 10.502, 2.946], [10.475, 1.945, 9.013], [1.922, 2.552, 8.166], [10.361, 4.972, 4.915]], "Te": [[6.115, 2.588, 4.723], [4.022, 6.889, 2.162], [6.495, 9.608, 10.475], [8.306, 6.303, 7.503], [1.414, 4.974, 4.176], [2.617, 8.325, 9.398]], "Ti": [[3.097, 2.649, 6.773], [9.501, 10.239, 1.38], [4.628, 5.802, 7.195], [9.621, 8.963, 9.06], [8.688, 1.658, 9.491], [3.402, 3.65, 0.685], [0.94, 0.739, 8.112], [3.321, 0.658, 10.516], [3.964, 10.479, 6.774], [1.094, 3.73, 9.339], [8.773, 2.449, 2.999], [5.916, 1.49, 8.272], [6.388, 4.329, 9.591], [10.464, 9.032, 5.602], [6.174, 6.827, 4.949], [8.847, 1.304, 6.053], [0.15, 7.224, 1.339], [7.227, 9.435, 6.546], [1.015, 1.514, 4.753], [7.016, 10.257, 3.471], [1.063, 6.575, 7.422], [2.88, 7.945, 5.13], [0.727, 2.392, 1.402], [8.027, 6.948, 0.586], [1.483, 10.014, 2.755], [3.977, 0.946, 2.668], [9.012, 4.245, 0.701], [9.284, 6.109, 3.801]]}}, "structure_relaxed_by_dft": {"cubic_cell_side_angstrom": 10.718, "positions_angstrom": {"O": [[7.798, 5.97, 4.781], [9.45, 8.373, 0.25], [3.05, 6.448, 3.741], [2.148, 2.142, 10.611], [5.556, 6.798, 3.17], [5.908, 5.847, 8.504], [8.814, 10.07, 5.844], [0.46, 5.051, 8.264], [1.869, 5.969, 5.784], [8.694, 2.576, 4.883], [1.954, 10.42, 9.526], [4.605, 9.837, 0.176], [5.078, 3.812, 10.33], [9.928, 7.334, 7.056], [8.403, 3.611, 9.591], [1.435, 8.364, 6.134], [2.478, 4.577, 10.115], [8.121, 9.285, 8.175], [6.837, 0.79, 5.052], [8.824, 2.218, 0.961], [7.357, 5.188, 0.413], [1.838, 7.21, 0.884], [10.594, 10.007, 7.835], [0.212, 3.604, 0.496], [8.065, 1.444, 7.709], [6.385, 7.717, 0.255], [0.219, 0.536, 1.495], [5.637, 5.249, 5.776], [8.543, 6.988, 2.257], [7.108, 7.493, 6.703], [4.315, 1.122, 8.966], [3.67, 4.274, 7.23], [4.48, 7.315, 5.923], [10.7, 8.953, 2.2], [9.865, 5.854, 0.386], [8.984, 4.272, 2.551], [6.265, 3.254, 8.024], [6.842, 1.227, 9.889], [3.557, 9.154, 7.926], [10.624, 1.471, 6.408], [0.124, 2.347, 3.327], [2.47, 8.746, 3.411], [8.67, 0.374, 2.993], [8.534, 6.999, 9.155], [6.883, 2.566, 3.06], [2.709, 0.073, 1.575], [2.363, 0.816, 3.831], [4.418, 1.843, 0.981], [0.363, 10.359, 4.468], [3.871, 9.643, 5.288], [2.307, 0.696, 6.747], [0.408, 6.192, 2.898], [4.455, 2.516, 4.004], [1.911, 3.047, 5.384], [6.721, 8.868, 4.623], [9.809, 7.786, 4.509], [5.893, 10.354, 7.356], [9.221, 10.581, 10.23], [2.516, 2.945, 2.201], [7.311, 9.872, 1.479], [3.987, 5.114, 1.66], [0.795, 7.916, 8.954], [2.838, 6.721, 8.145], [4.705, 1.703, 6.504], [5.237, 0.079, 2.997], [10.493, 1.889, 9.156], [1.867, 2.602, 8.161], [10.344, 4.958, 4.917]], "Te": [[6.123, 2.632, 4.841], [3.921, 6.913, 2.113], [6.411, 9.566, 10.51], [8.385, 6.261, 7.446], [1.397, 4.957, 4.21], [2.625, 8.386, 9.372]], "Ti": [[3.057, 2.664, 6.771], [9.437, 10.152, 1.391], [4.599, 5.809, 7.162], [9.62, 8.96, 9.071], [8.664, 1.733, 9.798], [3.54, 3.653, 0.606], [0.9, 0.771, 8.154], [3.43, 0.68, 10.507], [3.98, 10.521, 6.782], [1.086, 3.697, 9.438], [8.721, 2.413, 3.005], [6.028, 1.506, 8.237], [6.478, 4.386, 9.49], [10.431, 8.975, 5.578], [6.139, 6.836, 4.874], [8.837, 1.25, 6.121], [0.177, 7.189, 1.353], [7.214, 9.394, 6.558], [0.946, 1.532, 4.77], [6.876, 10.314, 3.462], [1.093, 6.531, 7.462], [2.913, 8.011, 5.098], [0.993, 2.245, 1.458], [8.07, 6.897, 0.524], [1.46, 10.061, 2.805], [3.858, 1.287, 2.685], [9.032, 4.209, 0.661], [9.249, 6.039, 3.756]]}}, "run_times": ["melt and quench on the learned potential PET-MAD-S 1.6 (with VASP's single points, to correct its pressure), 6 runs (99 to 102 atoms): 6,008 to 6,416 s each on 4 vCPUs (AMD EPYC).", "r²SCAN+rVV10 relaxation in VASP, 6 runs (99 to 102 atoms): 1,120 to 1,719 s each on 16 vCPUs (AMD EPYC, Intel Xeon).", "r²SCAN response to a field in VASP, 4 runs (99 to 102 atoms): 1,693 to 2,432 s each on 16 vCPUs (AMD EPYC).", "r²SCAN+rVV10 force constants in VASP, 4 runs (99 to 102 atoms): 507 to 898 s each on 16 vCPUs (AMD EPYC).", "r²SCAN+rVV10 elastic constants in VASP, 6 runs (99 to 102 atoms): 901 to 1,872 s each on 16 vCPUs (AMD EPYC).", "HSE06 levels in VASP, 4 runs (99 to 102 atoms): 184 to 303 s each on 16 vCPUs (AMD EPYC, Intel Xeon).", "r²SCAN optical spectrum in VASP, 4 runs (99 to 102 atoms): 750 to 967 s each on 16 vCPUs (AMD EPYC)."]}